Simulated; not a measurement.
{"formula": "CeRuSi2", "space_group": "P2_1/m", "property": "Bader charges", "method": {"name": "r²SCAN, with Bader's analysis of the density", "program": "our DFT code", "known_error": "In our tests on over 100 crystals, our DFT code's and VASP's mean charges of an element differed by 0.01 e in the median, and by about 0.3 e at most, in perchlorates, where our DFT code's match a calculation with all the electrons."}, "notes": ["Sites are numbered by element in the order of the structure's list, and are given only where an element's atoms differ by 0.05 e or more.", "A Bader charge is not an oxidation state: in a salt it's usually smaller, and in an alloy it also counts how the atoms share the space.", "Our own script averages the atoms' charges, and gives any maximum of the density on a bond between two like atoms of a non-metal or metalloid to those atoms.", "Electrons between the atoms, as in an electride, count as an atom's unless the density has a maximum there.", "The remaining notes are on the crystal's structure and ground state.", "r²SCAN leaves the 4f electron of trivalent Ce at the Fermi level, which can make an insulator a metal. A partly filled 4f shell has several states in r²SCAN, and a calculation can end in one that is up to 0.1 eV per atom above the lowest.", "r²SCAN can give a metal moments that are too large, or that the real one lacks, and can choose the wrong order."], "values": {"mean_charges_e": {"Ce": 1.47, "Ru": -1.22, "Si": -0.13}, "charges_of_unlike_sites_e": {"Si1": -0.66, "Si2": 0.4}, "mean_basin_volumes_Å3": {"Ce": 20.3, "Ru": 19.9, "Si": 16.8}}, "structure": {"cell": {"a": 4.459, "b": 4.106, "c": 8.271, "beta": 102.77}, "sites": [["Ce", "2e", 0.0929, 0.25, 0.2021], ["Ru", "2e", 0.385, 0.25, 0.6126], ["Si", "2e", 0.4632, 0.25, 0.9086], ["Si", "2e", 0.8327, 0.25, 0.506]], "relaxed_in": "r²SCAN", "starting_structure": "a calculated one from the Materials Project"}, "ground_state": {"method": "r²SCAN", "program": "our DFT code", "energy_above_hull_meV_per_atom": 0, "magnetic_order": "antiferromagnetic"}, "run_times": {"this_property": ["Our DFT code, r²SCAN single point with Bader charges (16 atoms, 300 k-points, spin-polarised): 98 s on 16 vCPUs (AMD EPYC)."]}}